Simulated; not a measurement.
{"material": "amorphous SiO₂/largely crystalline HfO₂ with an oxide layer of 50% Ce and 50% In", "family": "dipole layers between amorphous silica and largely crystalline hafnia", "design": {"dopant": "Ce", "codopant": "In", "share": 50}, "added_cations_1e14_per_cm2": {"Ce": 3.63, "In": 3.63}, "method": "Learned potentials made this structure. NEP89 quenched the two films, and PET-MAD relaxed them, and then, with every mass set to 25 u, melted the middle of the stack at 5000 K, held it at 3200 K for 4.5 ps, cooled it to 1400 K in 9 ps and then to 100 K, and relaxed it. r²SCAN at 500 eV (PAW, Γ point, dipole correction) then relaxed it for up to 12 steps, towards 0.12 eV/Å. Atoms tagged 0 stayed where the potentials put them, and those tagged 2 moved as one body. The undoped stacks' and crystalline oxides' values were calculated beforehand in the DFT code, with the same PAW files. A threshold shift is the vacuum step of a blank, which is the same stack with a layer of HfO₂, less this stack's.", "check_against_measurements": "This method missed its check: for six elements, differences between mean shifts were 0.32 V off, where 0.25 was allowed and predicting no change gives 0.44. That supports a large change's direction, and not its size. The other quantities are unchecked. No measured shift was compared for Ce. No measured shift was compared for In.", "limits": "There is no silicon channel, gate metal or fixed charge, and the layer was put at the interface by hand. The potentials have no explicit long-range electrostatics. PET-MAD's energies favour large dipoles more than r²SCAN's do, so it probably exaggerates differences between layers. The slab's free faces can set its gap. The melt's height is fixed by an assumed volume for each oxide, which the added thickness mostly repeats.", "note": "This is one small glass. Its step scatters from glass to glass by 0.6 to 1.2 V, depending on the layer, so only the mean of many is a prediction. A state's shares are as the DFT code divides it among the atoms, and another division would give other shares.", "zero_of_the_shifts": "The blank only adds HfO₂ to HfO₂, which should shift nothing, yet its vacuum step lies 0.26 ± 0.05 V from that of the stack with no layer, for an unknown cause. So the zero of these shifts is unsure by about that much, and those from the blank were mostly more negative than the measured ones.", "threshold_shift_of_all_cells_V": {"mean": -0.339, "standard_error": 0.061, "cells": 121, "mean_from_the_stack_with_no_layer": -0.083}, "r2SCAN": {"vacuum_step_hafnia_less_silica_eV": -0.026, "slab_gap_eV": 1.076, "highest_filled_state_shares": {"Si": 0.0, "O": 0.94, "Hf": 0.05, "In": 0.0, "Ce": 0.01}, "lowest_empty_state_shares": {"Si": 0.0, "O": 0.04, "Hf": 0.0, "In": 0.0, "Ce": 0.96}, "threshold_shift_V": -1.514, "largest_force_left_eV_per_angstrom": 0.442, "dopants": {"Ce": {"effective_coordination_number": 4.4, "oxygen_bond_angstrom": 2.201, "share_of_its_oxygens_on_Si": 0.48, "share_of_its_oxygens_on_Hf": 0.52}, "In": {"effective_coordination_number": 4.46, "oxygen_bond_angstrom": 2.098, "share_of_its_oxygens_on_Si": 0.71, "share_of_its_oxygens_on_Hf": 0.29}}, "Si_O_Si_bridges": 37, "oxygens_on_one_Si": 22, "O_O_bonds": 0}, "structure_from_the_learned_potentials": {"cell_angstrom": [10.5, 10.5, 30.0], "elements": "Si O Si O O O O Si Si Si O Si Si O O O O O Si O O O Si Si O O Si O O Si Si O Si O O O O O Si O O Si O O O O O Si Si O O O O Si Si O O O O O O Si Si O O O O Si O Si O O O Hf Hf O Hf Hf O Hf Hf O O O O O O O O O Hf Hf Hf O O O O O O O Hf Hf Hf Hf O O O O Hf O O O Hf O O Hf O O O O O Hf O O O O O Hf O O O O Hf O Hf Hf Hf Hf O O O O O Hf In O O O In O In O O O O O Ce Ce In O Ce O O Ce O O", "tags": "1111100100001101100111010101011000010011100001010010110000011100101110112221112112112111112221111212111212121111121222121121221211121111121112211111111111111111111111", "positions_angstrom": [[7.008, 7.021, 10.103], [1.18, 0.996, 15.185], [3.678, 1.046, 11.096], [6.38, 0.616, 14.63], [7.116, 0.234, 10.096], [4.228, 0.771, 6.342], [3.615, 0.023, 8.696], [9.797, 6.234, 10.314], [8.544, 1.323, 6.458], [1.654, 8.799, 6.962], [7.317, 7.693, 6.439], [6.32, 3.353, 6.494], [4.032, 3.805, 15.444], [7.011, 3.274, 10.487], [10.498, 6.438, 8.883], [8.246, 4.629, 12.56], [8.567, 7.325, 10.614], [3.289, 8.769, 6.793], [4.272, 9.977, 7.311], [6.607, 9.039, 12.342], [4.003, 7.944, 15.797], [2.654, 2.971, 15.742], [1.027, 1.058, 6.173], [5.712, 3.028, 9.52], [3.034, 5.487, 8.359], [4.651, 2.043, 10.231], [7.544, 6.204, 7.081], [3.309, 5.395, 11.364], [8.376, 9.32, 8.322], [7.397, 1.551, 13.844], [8.421, 3.814, 11.14], [3.107, 3.1, 7.468], [0.102, 6.146, 7.303], [7.594, 2.522, 5.909], [7.888, 10.376, 6.042], [0.732, 3.827, 13.578], [9.104, 5.886, 6.774], [1.35, 9.315, 8.504], [2.845, 8.087, 14.653], [9.678, 0.227, 10.377], [3.293, 1.629, 12.537], [2.081, 4.222, 8.003], [1.308, 1.248, 7.778], [0.946, 4.78, 6.996], [2.177, 1.953, 5.395], [0.383, 0.898, 12.735], [8.712, 1.345, 8.102], [6.154, 9.656, 10.893], [7.343, 9.203, 7.042], [6.665, 4.953, 6.501], [8.242, 0.751, 12.655], [1.139, 9.95, 5.915], [4.679, 10.253, 11.241], [3.336, 4.858, 9.86], [8.544, 0.18, 9.226], [5.803, 9.532, 7.434], [6.145, 2.661, 7.972], [0.892, 7.412, 6.653], [7.179, 6.339, 8.66], [9.061, 4.808, 10.065], [2.013, 3.822, 9.624], [9.589, 1.078, 11.794], [2.012, 0.276, 8.89], [4.918, 3.121, 5.657], [2.176, 0.805, 10.406], [10.025, 1.533, 5.813], [3.384, 9.248, 13.653], [8.725, 5.816, 16.455], [4.912, 4.434, 9.682], [3.613, 2.255, 6.168], [6.429, 6.203, 11.368], [3.993, 5.236, 16.239], [2.086, 9.502, 22.756], [9.092, 7.831, 23.887], [0.353, 5.394, 22.278], [1.932, 4.044, 18.799], [9.065, 2.49, 21.205], [1.908, 2.195, 13.89], [9.102, 4.405, 22.784], [7.567, 9.173, 17.061], [5.725, 7.271, 19.878], [7.343, 6.586, 24.014], [7.122, 8.796, 20.705], [7.063, 0.854, 21.449], [5.59, 1.438, 23.461], [1.417, 8.597, 15.297], [7.467, 6.257, 20.297], [2.115, 6.714, 18.388], [5.666, 1.491, 19.438], [1.771, 9.229, 18.768], [3.833, 0.103, 23.294], [7.334, 0.102, 23.305], [5.59, 7.839, 23.88], [4.113, 3.255, 18.123], [3.844, 3.423, 21.258], [5.366, 2.998, 15.823], [9.196, 6.091, 14.879], [3.845, 9.025, 24.597], [0.234, 6.158, 20.319], [9.093, 1.435, 23.477], [5.626, 10.215, 20.326], [5.548, 6.729, 16.07], [0.543, 0.18, 19.717], [3.853, 5.397, 22.277], [3.88, 6.009, 20.274], [2.092, 1.439, 23.459], [7.299, 3.464, 21.239], [2.081, 6.932, 22.08], [3.573, 5.174, 18.347], [4.124, 0.76, 21.427], [9.384, 9.408, 16.09], [0.276, 8.823, 20.659], [2.071, 2.518, 21.636], [5.603, 4.411, 22.774], [8.616, 2.073, 14.821], [0.332, 0.101, 23.304], [5.583, 6.931, 22.074], [3.842, 6.584, 24.017], [2.028, 1.586, 19.722], [0.338, 9.021, 24.605], [6.092, 8.945, 18.505], [8.892, 7.972, 20.405], [7.332, 9.024, 24.605], [7.221, 0.676, 17.25], [2.102, 4.409, 22.775], [0.343, 6.58, 24.023], [8.361, 4.243, 16.394], [7.358, 5.395, 22.276], [0.381, 3.574, 21.077], [0.468, 0.733, 17.761], [6.112, 5.917, 14.262], [5.592, 9.504, 22.745], [5.29, 1.729, 17.445], [4.129, 8.642, 20.288], [2.117, 2.136, 17.688], [0.1, 4.735, 18.883], [5.597, 2.491, 21.702], [2.089, 7.834, 23.885], [6.542, 2.756, 13.153], [0.209, 6.305, 11.606], [0.383, 1.087, 21.557], [9.096, 6.928, 22.079], [9.086, 9.498, 22.759], [2.249, 7.758, 20.123], [0.004, 10.028, 14.4], [6.58, 8.455, 15.307], [5.281, 6.331, 18.121], [6.118, 8.355, 9.914], [1.708, 5.477, 12.697], [9.05, 8.598, 18.465], [5.322, 9.568, 13.98], [9.417, 8.626, 13.316], [10.017, 6.105, 17.428], [9.473, 2.627, 11.35], [0.27, 3.223, 17.21], [3.626, 0.82, 17.237], [8.018, 7.298, 13.237], [0.523, 8.344, 17.273], [9.251, 3.993, 14.363], [7.538, 6.827, 16.878], [9.092, 2.043, 17.512], [9.199, 1.064, 19.68], [3.79, 4.012, 13.829], [5.574, 4.549, 12.617], [2.583, 6.673, 13.986], [9.065, 3.546, 19.265]]}, "structure_after_r2SCAN": {"cell_angstrom": [10.5, 10.5, 30.0], "elements": "Si O Si O O O O Si Si Si O Si Si O O O O O Si O O O Si Si O O Si O O Si Si O Si O O O O O Si O O Si O O O O O Si Si O O O O Si Si O O O O O O Si Si O O O O Si O Si O O O Hf Hf O Hf Hf O Hf Hf O O O O O O O O O Hf Hf Hf O O O O O O O Hf Hf Hf Hf O O O O Hf O O O Hf O O Hf O O O O O Hf O O O O O Hf O O O O Hf O Hf Hf Hf Hf O O O O O Hf In O O O In O In O O O O O Ce Ce In O Ce O O Ce O O", "tags": "1111100100001101100111010101011000010011100001010010110000011100101110112221112112112111112221111212111212121111121222121121221211121111121112211111111111111111111111", "positions_angstrom": [[7.03, 7.033, 10.095], [1.142, 1.053, 15.16], [3.695, 1.009, 11.075], [6.298, 0.536, 14.428], [7.118, 0.251, 10.075], [4.228, 0.771, 6.342], [3.615, 0.023, 8.696], [9.801, 6.248, 10.317], [8.544, 1.323, 6.458], [1.654, 8.799, 6.962], [7.317, 7.693, 6.439], [6.32, 3.353, 6.494], [3.893, 3.785, 15.209], [7.008, 3.301, 10.457], [10.498, 6.438, 8.883], [8.235, 4.571, 12.552], [8.58, 7.348, 10.598], [3.289, 8.769, 6.793], [4.272, 9.977, 7.311], [6.643, 9.009, 12.286], [3.913, 7.988, 15.621], [2.508, 3.014, 15.564], [1.027, 1.058, 6.173], [5.706, 3.024, 9.514], [3.034, 5.487, 8.359], [4.662, 2.021, 10.223], [7.544, 6.204, 7.081], [3.284, 5.525, 11.315], [8.376, 9.32, 8.322], [7.341, 1.501, 13.732], [8.429, 3.808, 11.116], [3.107, 3.1, 7.468], [0.102, 6.146, 7.303], [7.594, 2.522, 5.909], [7.888, 10.376, 6.042], [0.643, 3.787, 13.443], [9.104, 5.886, 6.774], [1.35, 9.315, 8.504], [2.703, 8.084, 14.53], [9.702, 0.191, 10.348], [3.322, 1.539, 12.536], [2.081, 4.222, 8.003], [1.308, 1.248, 7.778], [0.946, 4.78, 6.996], [2.177, 1.953, 5.395], [0.375, 0.914, 12.71], [8.712, 1.345, 8.102], [6.182, 9.642, 10.854], [7.343, 9.203, 7.042], [6.665, 4.953, 6.501], [8.252, 0.723, 12.581], [1.139, 9.95, 5.915], [4.707, 10.225, 11.222], [3.317, 4.888, 9.861], [8.544, 0.18, 9.226], [5.803, 9.532, 7.434], [6.145, 2.661, 7.972], [0.892, 7.412, 6.653], [7.179, 6.339, 8.66], [9.058, 4.826, 10.062], [2.009, 3.832, 9.63], [9.597, 1.067, 11.738], [2.012, 0.276, 8.89], [4.918, 3.121, 5.657], [2.18, 0.801, 10.404], [10.025, 1.533, 5.813], [3.307, 8.997, 13.345], [8.51, 5.746, 16.401], [4.882, 4.411, 9.723], [3.613, 2.255, 6.168], [6.448, 6.209, 11.345], [3.911, 5.188, 16.03], [1.964, 9.231, 22.478], [8.97, 7.56, 23.608], [0.231, 5.123, 21.999], [1.988, 3.685, 18.327], [8.983, 2.252, 21.17], [1.846, 2.202, 13.741], [8.979, 4.134, 22.505], [7.455, 9.142, 16.897], [5.599, 7.064, 19.684], [7.22, 6.315, 23.736], [7.042, 8.49, 20.431], [6.925, 0.562, 21.185], [5.468, 1.168, 23.182], [1.401, 8.802, 15.216], [7.321, 5.965, 20.005], [1.89, 6.461, 18.175], [5.501, 1.277, 19.27], [1.531, 9.017, 18.413], [3.711, -0.168, 23.015], [7.212, -0.168, 23.026], [5.467, 7.568, 23.601], [4.79, 3.487, 18.122], [3.707, 3.18, 20.948], [5.169, 2.893, 15.547], [9.159, 6.068, 14.895], [3.722, 8.754, 24.318], [0.12, 5.914, 20.076], [8.97, 1.164, 23.198], [5.503, 9.973, 20.072], [5.403, 6.722, 15.921], [0.184, -0.078, 19.372], [3.73, 5.127, 21.998], [3.757, 5.798, 20.028], [1.969, 1.168, 23.18], [7.204, 3.174, 21.009], [1.959, 6.661, 21.801], [3.573, 4.951, 18.15], [3.905, 0.554, 21.156], [9.201, 9.104, 15.787], [0.154, 8.541, 20.388], [1.994, 2.168, 21.289], [5.481, 4.14, 22.495], [8.54, 2.001, 14.742], [0.209, -0.17, 23.025], [5.461, 6.66, 21.795], [3.72, 6.313, 23.738], [1.684, 1.302, 19.301], [0.216, 8.75, 24.326], [5.973, 8.87, 18.289], [8.79, 7.598, 20.07], [7.21, 8.753, 24.326], [7.057, 0.633, 17.031], [1.98, 4.138, 22.496], [0.221, 6.309, 23.745], [8.038, 4.224, 16.235], [7.235, 5.124, 21.998], [0.319, 3.309, 20.776], [0.001, 0.588, 17.42], [6.038, 5.852, 14.16], [5.469, 9.233, 22.466], [5.185, 1.75, 17.304], [3.966, 8.43, 20.045], [1.68, 1.813, 17.19], [0.165, 4.492, 18.645], [5.466, 2.235, 21.402], [1.966, 7.563, 23.606], [6.5, 2.701, 13.025], [0.206, 6.3, 11.607], [0.249, 0.776, 21.262], [8.973, 6.657, 21.8], [8.964, 9.227, 22.48], [2.072, 7.575, 19.879], [-0.126, 10.112, 14.407], [6.484, 8.402, 15.118], [5.072, 6.365, 17.89], [6.131, 8.356, 9.869], [1.718, 5.443, 12.678], [9.009, 8.659, 18.285], [5.187, 9.512, 13.814], [9.502, 8.662, 13.118], [9.747, 5.962, 17.448], [9.464, 2.592, 11.236], [0.008, 3.211, 16.854], [3.476, 0.941, 17.036], [8.069, 7.398, 13.279], [0.393, 8.003, 16.985], [9.244, 3.934, 14.38], [7.384, 6.836, 16.775], [8.752, 2.096, 17.439], [8.966, 1.022, 19.498], [3.605, 4.038, 13.606], [5.603, 4.542, 12.534], [2.172, 6.634, 14.178], [8.994, 3.523, 19.02]]}, "run_times": ["melt and quench of 2 cells with the learned potential PET-MAD, 64 runs (166 atoms): 2,064 to 6,425 s each on 4 vCPUs (AMD EPYC, Intel Xeon).", "r²SCAN relaxation, 127 runs (166 atoms): 439 to 4,465 s each on 16 vCPUs (AMD EPYC, Intel Xeon).", "HSE06 single point, 4 runs (166 atoms): 802 to 1,595 s each on 16 vCPUs (AMD EPYC, Intel Xeon).", "r²SCAN relaxation, with no result as it passed its time limit: 21,604 s on 16 vCPUs (AMD EPYC)."]}